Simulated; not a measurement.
{"formula": "Sr2SiO4", "space_group": "Pnma", "property": "band gap", "method": {"name": "HSE06, without phonons or spin–orbit coupling, but for the values that name the coupling", "program": "dft"}, "notes": ["The remaining notes are on the crystal's structure and ground state.", "A real form can lie above another if it is made at high pressure or temperature. DFT can also misrank two forms, as r²SCAN puts rutile above anatase, and hcp Co above bcc."], "caution": "The crystal's structure or ground state is in some doubt; see the notes after the results.", "values": {"band_gap_eV": 6.24, "gap_type": "direct", "valence_top_at": "Γ", "conduction_bottom_at": "Γ", "least_direct_gap_eV": 6.24, "band_gap_with_spin_orbit_eV": 6.24}, "structure": {"cell": {"a": 7.076, "b": 5.601, "c": 9.82}, "sites": [["Sr", "4c", 0.0038, 0.25, 0.1965], ["Sr", "4c", 0.3449, 0.25, 0.9253], ["Si", "4c", 0.2788, 0.25, 0.5795], ["O", "4c", 0.0072, 0.25, 0.9259], ["O", "4c", 0.1844, 0.25, 0.426], ["O", "8d", 0.1982, 0.012, 0.6549]], "relaxed_in": "r²SCAN", "starting_structure": "a calculated one from the Materials Project"}, "ground_state": {"method": "r²SCAN", "program": "dft", "energy_above_hull_meV_per_atom": 6, "band_gap_eV": 5.33, "magnetic_order": "none"}, "notes_on_the_results": {"notes": ["Spin–orbit coupling doesn't change the gap in r²SCAN on this structure, and so is taken not to change HSE06's.", "The remaining notes are on the crystal's structure and ground state.", "The crystal lies 6 meV per atom above another structure of this formula, one from the Materials Project in space group P2_1/c."], "on_the_method": {"known_error": "In our tests on 19 crystals other than halides to which it gave over 6 eV, HSE06 missed the measured gap, mostly an edge of absorption, by 0.65 eV on average, and was usually too narrow."}}, "run_times": {"this_property": ["HSE06 single point with band energies (28 atoms, 18 k-points, bands at 1 k-point): 87 s on 16 vCPUs (AMD EPYC).", "r²SCAN+SOC single point with band energies (28 atoms, 24 k-points, with a search for the band edges): 14 min on 16 vCPUs (Intel Xeon).", "Together these used 4.0 vCPU-hours.", "Of these, the runs added for a study of the band edges with spin–orbit coupling used 3.7 vCPU-hours."]}}